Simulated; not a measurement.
{"formula": "LiTaO3", "space_group": "R3c", "property": "lattice thermal conductivity", "of": {"temperature_K": 300}, "method": {"name": "the phonons' Boltzmann equation with three-phonon, four-phonon and isotope scattering, and wave-like tunnelling between branches, on forces from r²SCAN", "program": "The DFT code, phono3py 4.13 and FourPhonon 1.3, with our own scripts for the force constants", "known_error": "In our test of r²SCAN near 300 K on 44 crystals that are bonded in three dimensions, it lay typically 13% above single crystals' measured values and 50% above polycrystals', and one in ten was off by a factor of 2."}, "notes": ["The conductivity is a mean over directions, for the perfect lattice as it is at 0 K, whether or not that survives to this temperature.", "The force constants were fitted to the forces in 142 randomly displaced supercells, with Born charges found by perturbation theory with r²SCAN.", "The strongest bonds set the cubic forces' share, which says little of a loosely held atom.", "The carriers' medians are weighted by the heat that each mode carries, and that of the free path needn't be the product of the other two. These medians follow whichever modes still carry the heat, so more scattering can raise them.", "Branches are counted from the lowest at each wavevector.", "The phonons' mesh has 1,089 wavevectors, and a listed mode's share of the heat is that of all its equivalent wavevectors together. The modes nearest Γ also stand for the longer waves that the mesh misses, so their shares, and those of the lowest frequencies, depend on the mesh.", "Tunnelling between branches is in the conductivity, and is left out of the shares of the heat and of the medians. Tunnelling isn't calculated again for any figure in grains, with one isotope or without four-phonon scattering.", "The grains' walls are taken to scatter every phonon.", "Wavevectors q are in the reciprocal axes of the conventional cell.", "The values leave out spin–orbit coupling.", "The remaining notes are on the crystal's structure and ground state.", "In a wide-gap oxide of Ti, V, Nb, Ta, Mo or W, the gap in r²SCAN is typically 0 to 15% below the measured edge of absorption, by our tests.", "With spin–orbit coupling a gap in r²SCAN is usually too narrow, so it needn't be nearer the real one than the gap without."], "caution": "The crystal's structure or ground state is in some doubt; see the notes after the results.", "values": {"conductivity_W_per_m_K": 6.7, "conductivity_by_axis_W_per_m_K": {"a": 5.9, "b": 5.9, "c": 8.2}, "isotopically_pure_conductivity_W_per_m_K": 6.7, "conductivity_in_100_nm_grains_W_per_m_K": 5.0, "lattice_thermal_diffusivity_mm2_per_s": 2.2, "isochoric_heat_capacity_MJ_per_m3_K": 2.98, "heat_carriers": {"median_free_path_nm": 20, "median_speed_km_per_s": 3.1, "median_lifetime_ps": 6.3, "percent_of_heat_capacity_that_carries_half_the_heat": 1.5}, "frequency_below_which_heat_is_carried_cm-1": {"50%": 80, "90%": 162}, "percent_of_heat_by_frequency_cm-1": {"0 to 50": 28, "50 to 100": 41, "100 to 150": 20, "150 to 200": 3, "200 to 250": 1, "250 to 300": 1, "300 to 350": 1, "over 350": 5}, "percent_of_heat_by_branch": {"1": 26, "2": 31, "3": 29, "4": 2, "5": 2, "6": 2, "7 to 30": 8}, "modes_that_carry_the_most_heat": [{"branch": 3, "at": "q = (1/11, 0, 0)", "equivalent_wavevectors": 6, "frequency_cm-1": 40, "speed_km_per_s": 5.8, "lifetime_ps": 19, "percent_of_heat": 3.6}, {"branch": 2, "at": "q = (1/11, 0, 0)", "equivalent_wavevectors": 6, "frequency_cm-1": 26, "speed_km_per_s": 4.0, "lifetime_ps": 37, "percent_of_heat": 3.3}, {"branch": 3, "at": "q = (0, 0, 1/3)", "equivalent_wavevectors": 2, "frequency_cm-1": 49, "speed_km_per_s": 5.9, "lifetime_ps": 36, "percent_of_heat": 3.2}, {"branch": 1, "at": "q = (1/11, 0, 0)", "equivalent_wavevectors": 6, "frequency_cm-1": 23, "speed_km_per_s": 3.4, "lifetime_ps": 51, "percent_of_heat": 3.2}, {"branch": 2, "at": "q = (0, 1/11, 1/3)", "equivalent_wavevectors": 6, "frequency_cm-1": 35, "speed_km_per_s": 3.2, "lifetime_ps": 48, "percent_of_heat": 2.7}, {"branch": 3, "at": "q = (0, 1/11, 1/3)", "equivalent_wavevectors": 6, "frequency_cm-1": 65, "speed_km_per_s": 5.9, "lifetime_ps": 11, "percent_of_heat": 2.2}, {"branch": 1, "at": "q = (1/11, 0, 1/3)", "equivalent_wavevectors": 6, "frequency_cm-1": 35, "speed_km_per_s": 3.1, "lifetime_ps": 36, "percent_of_heat": 1.9}, {"branch": 3, "at": "q = (1/11, 0, 1/3)", "equivalent_wavevectors": 6, "frequency_cm-1": 62, "speed_km_per_s": 5.4, "lifetime_ps": 11, "percent_of_heat": 1.9}], "heat_capacity_weighted_anharmonic_linewidth_percent_of_frequency": 2.6, "cubic_forces_at_classical_thermal_displacements_percent_of_harmonic": 15, "four_phonon_percent_of_heat_carrying_phonons_scattering": 7, "tunnelling_percent_of_conductivity": 6}, "measured": ["Measured: thermal conductivity 4.4 W/(m K) (trigonal).", "Measured: thermal conductivity 4.2 W/(m K) (single crystal).", "Measured: thermal conductivity 4.4 W/(m K) (298 K)."], "structure": {"cell": {"a": 5.137, "c": 13.801}, "sites": [["Li", "6a", 0, 0, 0], ["Ta", "6a", 0, 0, 0.2169], ["O", "18b", 0.0472, 0.3437, 0.2857]], "relaxed_in": "r²SCAN", "starting_structure": "a measured one from the Crystallography Open Database"}, "ground_state": {"method": "r²SCAN", "program": "dft", "energy_above_hull_meV_per_atom": 0, "magnetic_order": "none"}, "notes_on_the_results": {"notes": ["The conductivity would be 8% higher without four-phonon scattering, and unchanged in the relaxation-time approximation.", "Our own correction for the longest sound waves, which phono3py's mesh samples poorly, gives 11% of the conductivity.", "A separate calculation of its harmonic spectrum, by frozen waves, found no imaginary mode at its own wavevectors.", "The remaining notes are on the crystal's structure and ground state.", "Learned potentials relaxed some other structures of this formula and put them higher, and DFT didn't calculate them, so one may still be lower."]}, "run_times": {"this_property": ["Drawing of randomly displaced supercells: 1 s on 4 vCPUs (AMD EPYC).", "r²SCAN single point, 124 runs: from 7 s (30 atoms, 9 k-points) to 41 s (50 atoms, 9 k-points) on 4 vCPUs, summing to 51 min.", "r²SCAN single point, 22 runs (50 atoms, 12 k-points): 13 to 26 s each on 16 vCPUs, summing to 5.9 min.", "r²SCAN DFPT permittivity and Born charges with their ground state (10 atoms, 108 k-points, 144-point k-mesh for the field's response in a reduced basis): 64 s on 4 vCPUs (AMD EPYC).", "phono3py and FourPhonon, phonon Boltzmann transport with three-phonon scattering and randomly sampled four-phonon processes, after a fit of force constants to given forces (10 atoms, 1,089 three-phonon q-points): 3.9 min on 16 vCPUs (Intel Xeon).", "Together these used 6.1 vCPU-hours."]}}